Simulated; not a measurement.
{"formula": "PdGa2Sn", "space_group": "P2_1/m", "property": "orbital make-up of the electronic states", "method": {"name": "r²SCAN, with Löwdin's projections of the states", "program": "our DFT code", "known_error": "In our tests on 61 crystals, our DFT code and VASP agreed within 0.05 eV on a centre and 1 point on a share nine times in ten, but another choice of orbitals often changes a share by 10 to 60% of itself, and typically moves a centre by 0.1 eV, or by 0.3 for an early metal's d and 0.7 for a metal's p."}, "notes": ["Our DFT code projects the states on free atoms' orbitals, made orthogonal by Löwdin's method, and our own script averages over energy, so counts and shares are approximate.", "A shell's centre is the mean energy of the middle 80% of its filled states, over all its element's atoms, and its marks are the means around their 10% and 90% points. Its count includes its share of the bonds, so a formally empty shell has one too.", "Energies are from the Fermi level, and states are counted down to −12 eV, or −17 for Ga 4s, Ga 4p, Sn 5s and Sn 5p. A shell may have gaps between its marks, so its centre is a mean and needn't be a level. Weight in a distant band can pull a mark far out, and the centre too.", "Densities of states are of both spins, and are converged to about 5%, except beside narrow peaks and in dips. Those at the Fermi level are averaged over about 0.1 eV, so beside a steep edge they take in its tail.", "The rest of the states lies in shells that aren't named, such as most elements' outer s, or in no orbital, as between the atoms. Most metals' empty p shells aren't projected on, so their neighbours' counts and shares take in part of that weight.", "These states are calculated without spin–orbit coupling, which would split Sn 5p.", "The remaining notes are on the crystal's structure and ground state.", "r²SCAN puts grey tin, the reference for Sn, about 0.1 eV per atom too far below white tin, the metal (against the real difference in Mehl et al., arXiv:2010.07168). So a metal's formation energy can be about 0.1 eV too high for each Sn atom, as our fit to measured intermetallics also finds, with a wide scatter. That changes its energy above the hull only where elemental Sn is a competing phase."], "caution": "The crystal's structure or ground state is in some doubt; see the notes after the results.", "structure": {"cell": {"a": 3.949, "b": 8.165, "c": 4.766, "beta": 103.99}, "sites": [["Pd", "2e", 0.2578, 0.25, 0.4771], ["Ga", "4f", 0.3405, 0.5396, 0.714], ["Sn", "2e", 0.9002, 0.25, 0.9018]], "relaxed_in": "r²SCAN", "starting_structure": "a calculated one from the Alexandria database"}, "values": {"filled_shells": {"Pd 4d": {"electrons_per_atom": 9.2, "centre_eV": -3.87, "lower_mark_eV": -5.5, "upper_mark_eV": -2.3}, "Ga 4s": {"electrons_per_atom": 1.2, "centre_eV": -6.12, "lower_mark_eV": -9.8, "upper_mark_eV": -1.5}, "Ga 4p": {"electrons_per_atom": 2.0, "centre_eV": -3.97, "lower_mark_eV": -9.0, "upper_mark_eV": -0.7}, "Sn 5s": {"electrons_per_atom": 1.4, "centre_eV": -6.93, "lower_mark_eV": -10.2, "upper_mark_eV": -1.5}, "Sn 5p": {"electrons_per_atom": 2.2, "centre_eV": -3.75, "lower_mark_eV": -8.2, "upper_mark_eV": -0.6}}, "states_at_the_fermi_level_per_eV_per_atom": 0.35, "mean_states_per_eV_per_atom_in_ranges_from_the_fermi_level": {"−1.5 to 0 eV": 0.39, "−0.3 to 0 eV": 0.35, "0 to 0.3 eV": 0.35, "0 to 1.5 eV": 0.36}, "shares_at_the_fermi_level_percent": {"Ga 4p": 37, "Sn 5p": 24, "Ga 4s": 14, "Pd 4d": 13, "Sn 5s": 7, "the rest": 5}, "states_at_the_fermi_level_per_eV_per_atom_of_its_element": {"Pd 4d": 0.18, "Ga 4s": 0.098, "Ga 4p": 0.26, "Sn 5s": 0.1, "Sn 5p": 0.34}}, "ground_state": {"method": "r²SCAN", "program": "our DFT code", "energy_above_hull_meV_per_atom": 143, "magnetic_order": "none"}, "notes_on_the_results": {"notes": ["Within 1.5 eV of the Fermi level the density of states, per eV and atom and averaged over about 0.1 eV, is highest (0.43) at −0.90 eV. Within 1.5 eV of the Fermi level it is lowest (0.31) at +0.40 eV.", "The remaining notes are on the crystal's structure and ground state.", "Started from a learned potential's guess instead, DFT relaxes the crystal into another form, with space group Cmcm and 18.79 Å³ per atom, which is 7 meV per atom lower, and which the energy above the hull doesn't count."]}, "run_times": {"this_property": ["Our DFT code, r²SCAN single point with density of states (8 atoms, 360 k-points, 1,904-point k-mesh for the density of states): 49 s on 16 vCPUs (Intel Xeon)."]}}